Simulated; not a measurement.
{"material": "amorphous Al₅₇Si₄₃ oxynitride with 39% N", "family": "silicate, aluminate and oxynitride glasses", "design": {"Al": 57, "Mg": 0, "Sr": 0, "La": 0, "Y": 0, "Sc": 0, "Ta": 0, "Ti": 0, "nitrogen": 39}, "nominal_atomic_percent": {"Al": 23.41, "Si": 17.66, "O": 35.95, "N": 22.98}, "method": "A learned potential (a NEP fitted to r²SCAN) cooled 16 melts of about 400 atoms from 3747 K at 7 K/ps in LAMMPS. Anions were kept from pairing in the melts, and any percentage of N in the name is of the anions. The densities and neighbours are the potential's, at 300 K, over the 16 that stayed amorphous. The mean coordination counts the anions around a cation, which lie within 2.4 Å of Al and 2.1 Å of Si, or 0.1 Å more for nitrogen. The neighbours are counted in the same way. The rest are means over small cells, which the potential quenched faster. r²SCAN in the DFT code relaxed the atoms without spin, in a cell whose volume the potential had set, and HSE06 was run on the result. A gap lies between a cell's highest filled and lowest empty levels at Γ, so tail and defect states count. The formation energy is from the elements' crystals and O₂ and N₂ molecules, with no correction. The quench is many orders of magnitude faster than any real melt's, and the glass has no hydrogen or pores, so a deposited film may be denser or lighter. This composition may crystallise, unmix or lose nitrogen when it is really melted.", "check_against_measurements": {"summary": "This method's density was compared with 56 measurements on bulk silicate, aluminate and oxynitride glasses, of which 23 were new after the potential's last refit. It was 4% low on average and 11% low at worst, in the only glass with Ta, and a change between two glasses was off by 3.7% (root mean square). Only one glass had Ti, and every one with nitrogen also had Mg, Sr, Sc, Y or La. The number density is the same quantity over the known mean mass, so it has the same errors. No deposited film was compared, and nor was any gap, formation energy or coordination number.", "properties": {"density": {"bar": "met", "least_change_taken_as_resolved": "8%"}, "number density": {"bar": "met", "least_change_taken_as_resolved": "8%"}}}, "density_g_per_cm3": {"mean": 2.86, "standard_error": 0.011}, "atoms_per_nm3": {"mean": 85.069, "standard_error": 0.322}, "mean_coordination": {"mean": 4.162, "standard_error": 0.008}, "formation_energy_ev_per_atom": {"mean": -2.235, "standard_error": 0.008}, "r2scan_gap_ev": {"mean": 3.182, "standard_error": 0.119}, "hse06_gap_ev": {"mean": 4.095, "standard_error": 0.117}, "each_glass_density_g_per_cm3": [2.854, 2.846, 2.742, 2.924, 2.927, 2.817, 2.842, 2.865, 2.845, 2.899, 2.891, 2.876, 2.857, 2.875, 2.854, 2.847], "neighbours": {"Al": {"O": {"number": 2.747, "distance_angstrom": 1.835}, "N": {"number": 1.535, "distance_angstrom": 1.904}}, "Si": {"O": {"number": 1.766, "distance_angstrom": 1.66}, "N": {"number": 2.237, "distance_angstrom": 1.731}}}, "small_cells": {"asked": 6, "relaxed": 6, "with_hse06": 6, "whose_relaxation_ended_early": 0, "with_crystalline_order": 0}, "run_times": ["a learned potential's quench at 7 K/ps in LAMMPS, 4 melts to a run, 4 runs (397 to 402 atoms): 3,713 to 5,318 s each on 4 vCPUs (AMD EPYC).", "a learned potential's quench of 6 small cells in LAMMPS (78 atoms): 305 s on 4 vCPUs (AMD EPYC).", "r²SCAN relaxation, 6 runs (78 to 80 atoms): 10 to 17 s each on 16 vCPUs (AMD EPYC, Intel Xeon).", "r²SCAN single point, 6 runs (78 to 80 atoms): 4 to 7 s each on 16 vCPUs (AMD EPYC, Intel Xeon).", "HSE06 single point, 6 runs (78 to 80 atoms): 10 to 17 s each on 16 vCPUs (AMD EPYC, Intel Xeon)."]}